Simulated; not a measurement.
{"formula": "Hf3Ni3Sb4", "space_group": "I-43d", "property": "relaxed structure and formation energy", "method": {"name": "r²SCAN", "program": "dft", "known_error": "On compounds other than oxides and halides in our tests, it missed measured formation enthalpies by 0.06 eV per atom and volumes by 1.6% on average. Its competing phases and elements may have used any of our builds. Put on one zero, their energies agreed within 0.13 meV per atom in nine of ten, but about one magnetic run in fifty ended in another state."}, "notes": ["A learned potential took the relaxation's first steps, and DFT finished it. No distortion of lower symmetry was looked for, except any that an order of spins or orbitals brings, so the crystal may be unstable against one.", "The values with spin–orbit coupling rest on a further run, with no atom moved. All the others leave it out.", "The hull is built from a list of measured and predicted phases of these elements, in the same method. Most of those were relaxed by a learned potential and then loosely by DFT, which in a few left the potential's cell as it was.", "In our tests the cohesive energies of 22 transition metals missed by 0.4 eV per atom on average, and a compound carries its elements' errors in proportion.", "The formation energy is relative to hcp Hf, ferromagnetic fcc Ni and rhombohedral Sb.", "Our list of phases has no other structure of this formula, so none was compared.", "The relaxed crystal is itself among the listed phases, one from the Materials Project."], "caution": "Some of these results are doubtful; see the notes after them.", "structure": {"cell": {"a": 9.045}, "sites": [["Hf", "12a", 0.375, 0, 0.25], ["Ni", "12b", 0.875, 0, 0.25], ["Sb", "16c", 0.0818, 0.0818, 0.0818]], "relaxed_in": "r²SCAN", "before_relaxation": {"source": "a calculated one from the Materials Project", "space_group": "I-43d", "cell": {"a": 9.032}, "sites": [["Hf", "12a", 0.375, 0, 0.25], ["Ni", "12b", 0.875, 0, 0.25], ["Sb", "16c", 0.082, 0.082, 0.082]]}}, "values": {"formation_energy_eV_per_atom": -0.604, "energy_above_hull_meV_per_atom": 47, "cohesive_energy_eV_per_atom": 4.93, "band_gap_eV": 0.66, "gap_is_direct": false, "least_direct_gap_eV": 0.84, "density_g_per_cm3": 10.76, "volume_Å3_per_atom": 18.5, "magnetic_order": "none", "formation_energy_with_spin_orbit_eV_per_atom": -0.599, "band_gap_with_spin_orbit_eV": 0.6, "least_direct_gap_with_spin_orbit_eV": 0.79, "dimensions_of_bonding": 3, "is_polar": false, "nearest_neighbours_Å": {"Ni–Sb": 2.52, "Hf–Ni": 2.77}, "neighbours": {"Hf": "4 Ni at 2.77 Å and 8 Sb (4 at 3.12 and 4 at 3.15 Å)", "Ni": "4 Sb at 2.52 Å and 4 Hf at 2.77 Å", "Sb": "3 Ni at 2.52 Å and 6 Hf (3 at 3.12 and 3 at 3.15 Å)"}, "shortest_distances_of_other_pairs_Å": {"Sb–Sb": 3.38}, "lowest_mixture_of_other_formulas": [{"formula": "Hf3Ni4Sb4", "space_group": "I-42m", "share_of_atoms": 0.825, "formation_energy_eV_per_atom": -0.67, "structure_is_from": "OQMD"}, {"formula": "HfSb", "space_group": "Cmcm", "share_of_atoms": 0.087, "formation_energy_eV_per_atom": -0.624, "structure_is_from": "the Materials Project"}, {"formula": "Hf5Sb9", "space_group": "P4/n", "share_of_atoms": 0.087, "formation_energy_eV_per_atom": -0.498, "structure_is_from": "the Materials Project"}], "energy_above_that_mixture_meV_per_atom": 47}, "notes_on_the_results": {"notes": ["With a gap as narrow as this crystal's, r²SCAN can put the wrong valley lowest, as it does in Ge.", "No moments survive from a start with parallel spins.", "The band gap is indirect, from a point near k = (0.33, 0.14, 0.1) to Γ. At their nearest, the two edges' k-points lie 0.26 Å⁻¹ apart. The least direct gap lies at a point near k = (0.18, 0.01, 0). Here k is in the reciprocal axes of the conventional cell.", "Without spin–orbit coupling, a narrow gap in r²SCAN of a compound of Sb, Te, Hg or Tl can be too wide as well as too narrow."]}, "run_times": {"relaxation_and_ground_state": ["The learned potential PET-OMat, first guess at the structure, which DFT may not use (20 atoms): 11 s on 4 vCPUs (AMD EPYC).", "r²SCAN single point, 4 runs (20 atoms): from 9 s (32 k-points) to 36 s (5×5×5 k-mesh) on 4 vCPUs, summing to 1.8 min.", "r²SCAN relaxation (20 atoms, 4×4×4 k-mesh, 4 steps): 20 s on 4 vCPUs (Intel Xeon 6975P-C).", "r²SCAN single point with band energies, 4 runs (20 atoms, 4×4×4 k-mesh): from 26 s (bands at 19 k-points) to 1.7 min (bands at 33 k-points) on 4 vCPUs (Intel Xeon), summing to 3.5 min.", "r²SCAN single point with band energies (20 atoms, 4×4×4 k-mesh, bands at 33 k-points): 22 s on 16 vCPUs (AMD EPYC).", "r²SCAN+SOC single point with band energies (20 atoms, 32 k-points, bands at 11 k-points): 2.1 min on 4 vCPUs (AMD EPYC).", "Together these used 38 vCPU-minutes."]}}